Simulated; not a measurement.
{"formula": "RbBaScSi3O9", "space_group": "P2_1/c", "property": "point defect", "of": {"defect": "F on O's site", "site": ["O", "4e", 0.0998, 0.7149, 0.0048]}, "method": {"name": "DD-RSH-CAM supercell at one k-point, with the atoms held where r²SCAN left them after a search in PBEsol, and corrected for its size", "program": "VASP 6.6.1, with our DFT code for the band gap and the permittivities, and pydefect 0.10.1 for the correction", "known_error": "Seventeen donors' levels were 0.19 eV from measured ones on average, but the six deeper than 0.1 eV were 0.4 off and the worst 1.7."}, "notes": ["VASP then ran DD-RSH-CAM on four of the defect's structures and on the perfect cell, with the atoms held. Those are the states that were stable in r²SCAN or might become so, and the hybrid hasn't tested any other charge. The valence-band top is the perfect cell's highest level, moved by r²SCAN's step from its k-point to the true top, and the gap of 8.7 eV is DD-RSH-CAM's by our DFT code. DD-RSH-CAM's share of exact exchange falls from 100% at short range to 34% at long range, which is the inverse of the crystal's electronic permittivity, and is half way between at 0.3 Å.", "Only the nearest neighbours are listed, so longer bonds may be left out.", "In our tests on nine oxides of Zn, Cd or main-group metals, DD-RSH-CAM's gap was always wider than the measured one, by 0.7 eV on average. So this gap may be too wide, and levels may lie nearer one edge or both than is given.", "The remaining notes are on the crystal's structure and ground state.", "The gap in r²SCAN is typically 20 to 30% too narrow, by our tests."], "caution": "Some of these results are doubtful; see the notes after them.", "values": {"host_band_gap_eV": 8.72, "stable_charges": [1, -1], "transition_levels": [{"charges": "+1/-1", "above_valence_band_eV": 6.92, "below_conduction_band_eV": 1.79}]}, "structure": {"cell": {"a": 6.97, "b": 10.226, "c": 13.758, "beta": 120.36}, "sites": [["Rb", "4e", 0.1648, 0.0537, 0.4207], ["Ba", "4e", 0.1711, 0.0588, 0.9122], ["Sc", "4e", 0.4777, 0.5039, 0.7343], ["Si", "4e", 0.1155, 0.2482, 0.6229], ["Si", "4e", 0.2503, 0.7465, 0.816], ["Si", "4e", 0.3698, 0.7357, 0.058], ["O", "4e", 0.0092, 0.2478, 0.2067], ["O", "4e", 0.0998, 0.7149, 0.0048], ["O", "4e", 0.1939, 0.1072, 0.1107], ["O", "4e", 0.2408, 0.6297, 0.7364], ["O", "4e", 0.2793, 0.1275, 0.6536], ["O", "4e", 0.3014, 0.6069, 0.295], ["O", "4e", 0.4097, 0.706, 0.9498], ["O", "4e", 0.44, 0.6132, 0.5899], ["O", "4e", 0.4945, 0.1252, 0.352]], "relaxed_in": "r²SCAN", "starting_structure": "a measured one from the Crystallography Open Database"}, "ground_state": {"method": "r²SCAN", "program": "our DFT code", "energy_above_hull_meV_per_atom": 0, "magnetic_order": "none"}, "notes_on_the_results": {"notes": ["Charges from +1 to −1 were calculated, in a supercell of 120 atoms whose images lie 12.4 Å apart. There, at one mean-value k-point, away from Γ, VASP relaxed 14 defect structures with PBEsol, and then, with r²SCAN, the best at each charge that the defect held. A relaxation stops, often at its first step in the second functional, once it is predicted to gain under 4 meV more in the first or 8 meV in the second, and that gain is counted. One that runs out of steps may have up to 50 meV left. The size correction (after Kumagai and Oba) uses a static permittivity of 8.5 to 10.1 by axis. Of three sites it is on the one that is lowest at a charge of +1, by 0.36 and 0.40 eV in PBEsol. Its other charges were started only there, and on another site its levels may differ. Of the nine sites that O has, only three were calculated.", "As the Fermi level rises through the gap, the defect's charge goes from +1 to −1. (+1/−1) lies 6.92 eV above the valence-band top and 1.79 eV below the conduction-band bottom. It takes more than one electron at once (negative U), and there the charge 0 lies 1.40 eV higher.", "Counting from the valence-band top, the study from r²SCAN's energies, in HSE06's gap of 6.5 eV, has (+1/−1) at 5.13 eV. That puts (+1/−1) 1.38 eV below HSE06's conduction-band bottom.", "At a charge of +1, it has 1 Si at 1.64 Å, where O had 2 Si at 1.66 Å (of which 1 Si is now 2.97 Å away), and lies 0.4 Å off the site, and one Si atom has moved 1.0 Å away from the defect's site. At a charge of −1, it has 1 Si at 1.89 Å, 1 Ba at 2.48 Å and 1 Rb at 2.49 Å, where O had 2 Si at 1.66 Å (of which 1 Si is now 2.81 Å away), and lies 1.5 Å off the site.", "At a charge of +1, DD-RSH-CAM leaves a force of 0.9 eV/Å, net of any in the perfect cell, on an atom, so that state might gain up to some tenths of an eV by relaxing."]}, "run_times": {"this_property": ["Our DFT code, r²SCAN DFPT permittivity and Born charges with their ground state (60 atoms, 12 k-points, further k-points of its own for the field's response): 25 s on 16 vCPUs (AMD EPYC).", "Our DFT code, RPA@r²SCAN dielectric matrix at one q-point with its ground state (60 atoms, 2 k-points, 3,530 empty bands, 100 eV screening cutoff): 7.5 min on 16 vCPUs (AMD EPYC).", "Our DFT code, DD-RSH-CAM single point (60 atoms, 8 k-points): 4.3 min on 32 vCPUs (Intel Xeon).", "Our DFT code, DD-RSH-CAM's screened stand-in single point with band energies (60 atoms, 8 k-points, bands at 1 k-point): 3.8 min on 32 vCPUs (Intel Xeon).", "Our DFT code, r²SCAN single point (60 atoms, 12 k-points): 15 s on 16 vCPUs (Intel Xeon).", "Our DFT code, HSE06 single point with band energies (60 atoms, 8 k-points, bands at 1 k-point): 5.2 min on 32 vCPUs (Intel Xeon).", "Our DFT code, r²SCAN single point with band energies (60 atoms, 36 k-points, bands at 4 k-points): 16 s on 16 vCPUs (AMD EPYC).", "Our DFT code, r²SCAN DFPT Γ-point phonons, permittivity and Born charges with their ground state (60 atoms, 12 k-points, further k-points of its own for the field's response): 4.9 min on 16 vCPUs (Intel Xeon).", "pydefect, finite-size charge corrections, 20 runs: 2 to 3 s each on 4 vCPUs, summing to 43 s.", "Its runs, timed or not, include those on the perfect crystal, and the semilocal search for the defect's structures."]}}